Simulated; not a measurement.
{"formula": "ScZrFe", "space_group": "C2/m", "property": "electric field gradients and quadrupole couplings", "method": {"name": "r²SCAN", "program": "dft", "known_error": "In our tests on 74 crystals, none a known magnet or with a U, 83 quadrupole couplings lay typically 10% from the measured ones, but small ones can be far off, and in four salts with nearly degenerate d orbitals Fe's Mössbauer splittings were mostly 1.6 to 3 times too large."}, "notes": ["The gradients are for atoms at rest. Vzz is the tensor's principal value of largest size. A coupling is the size of eQVzz/h, for the isotope's tabulated quadrupole moment Q (Stone, IAEA, INDC(NDS)-0833, 2021).", "The gradients are those of the magnetic state, whose order, uneven filling of the orbitals or slight distortion can give a site a gradient or an asymmetry that the structure's symmetry forbids. Where it makes a site's atoms differ, the largest is given. An NQR line leaves out the hyperfine field of that order, which would split it.", "The remaining notes are on the crystal's structure and ground state.", "r²SCAN puts the magnetic metals Cr, Fe and Co too low in energy beside many of their compounds, so one that has been made can seem unstable, most of all where that element is among its competing phases.", "r²SCAN can give a metal moments that are too large, or that the real one lacks, and can choose the wrong order."], "caution": "Some of these results are doubtful; see the notes after them.", "values": {"sites": {"Sc": {"Vzz_1e21_V_per_m2": -1.5, "asymmetry": 0.18, "Vzz_axis": "at 55° to its shortest bond (to Fe)", "isotope": "45Sc", "quadrupole_coupling_size_MHz": 7.97, "highest_NQR_line_MHz": 1.7}, "Zr": {"Vzz_1e21_V_per_m2": 3.94, "asymmetry": 0.88, "isotope": "91Zr", "quadrupole_coupling_size_MHz": 16.7, "highest_NQR_line_MHz": 4.52}, "Fe": {"Vzz_1e21_V_per_m2": 3.03, "asymmetry": 0.98}}}, "structure": {"cell": {"a": 11.26, "b": 3.381, "c": 7.627, "beta": 125.08}, "sites": [["Sc", "4i", 0.1631, 0, 0.0743], ["Zr", "4i", 0.4055, 0, 0.6217], ["Fe", "4i", 0.1109, 0, 0.6652]], "relaxed_in": "r²SCAN", "starting_structure": "a calculated one from the Alexandria database"}, "ground_state": {"method": "r²SCAN", "program": "dft", "energy_above_hull_meV_per_atom": 134, "magnetic_order": "antiferromagnetic"}, "notes_on_the_results": {"notes": ["At Zr and Fe, a coarser mesh of k-points may change the gradient by up to a quarter, or by 0.04 × 10²¹ V/m² where it is small.", "Where the asymmetry is near 1, Vzz's sign and axis say little."]}, "run_times": {"this_property": ["r²SCAN single point with electric field gradients, 2 runs (12 atoms, spin-polarised): 2.5 min (432 k-points) and 6.3 min (900 k-points) on 16 vCPUs (Intel Xeon)."]}}